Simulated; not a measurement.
{"formula": "Mg2TiRh4Sn", "space_group": "P4/mmm", "property": "Bader charges", "method": {"name": "r²SCAN, with Bader's analysis of the density", "program": "our DFT code", "known_error": "In our tests on over 100 crystals, our DFT code's and VASP's mean charges of an element differed by 0.01 e in the median, and by about 0.3 e at most, in perchlorates, where our DFT code's match a calculation with all the electrons."}, "notes": ["A Bader charge is not an oxidation state: in a salt it's usually smaller, and in an alloy it also counts how the atoms share the space.", "Our own script averages the atoms' charges, and gives any maximum of the density on a bond between two like atoms of a non-metal or metalloid to those atoms.", "Electrons between the atoms, as in an electride, count as an atom's unless the density has a maximum there.", "The values leave out spin–orbit coupling."], "values": {"mean_charges_e": {"Mg": 1.6, "Ti": 1.52, "Rh": -1.3, "Sn": 0.46}, "mean_basin_volumes_Å3": {"Mg": 5.0, "Ti": 9.5, "Rh": 20.9, "Sn": 16.6}}, "structure": {"cell": {"a": 4.359, "c": 6.314}, "sites": [["Mg", "1a", 0, 0, 0], ["Mg", "1d", 0.5, 0.5, 0.5], ["Ti", "1b", 0, 0, 0.5], ["Rh", "4i", 0, 0.5, 0.2571], ["Sn", "1c", 0.5, 0.5, 0]], "relaxed_in": "r²SCAN", "starting_structure": "a calculated one from the Open Quantum Materials Database"}, "ground_state": {"method": "r²SCAN", "program": "our DFT code", "energy_above_hull_meV_per_atom": 3, "magnetic_order": "none"}, "run_times": {"this_property": ["Our DFT code, r²SCAN single point with Bader charges (8 atoms, 720 k-points): 22 s on 4 vCPUs (AMD EPYC)."]}}